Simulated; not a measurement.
{"formula": "FeHP2O7", "space_group": "P2_1/c", "property": "band gap", "method": {"name": "HSE06, without phonons or spin–orbit coupling", "program": "dft", "known_error": "In our tests on 44 magnetic insulators of 3d metals, HSE06 missed the measured gap, mostly an edge of absorption, by 0.7 eV on average, and was usually too wide."}, "notes": ["Excitations within a partly filled d shell can absorb light far below this gap.", "Coordinates of k are in the reciprocal axes of the conventional cell.", "The remaining notes are on the crystal's structure and ground state.", "r²SCAN+U can choose the wrong magnetic order, or give one to a crystal that really has none."], "structure": {"cell": {"a": 4.884, "b": 12.829, "c": 8.774, "beta": 114.86}, "sites": [["Fe", "4e", 0.09, 0.1248, 0.4934], ["H", "4e", 0.4391, 0.1744, 0.0996], ["P", "4e", 0.2202, 0.6718, 0.7495], ["P", "4e", 0.4045, 0.0415, 0.2482], ["O", "4e", 0.0279, 0.1469, 0.6974], ["O", "4e", 0.1395, 0.7471, 0.1131], ["O", "4e", 0.1807, 0.0927, 0.2998], ["O", "4e", 0.2861, 0.5226, 0.1029], ["O", "4e", 0.2849, 0.5687, 0.6663], ["O", "4e", 0.4355, 0.0968, 0.1007], ["O", "4e", 0.4813, 0.1992, 0.6023]], "relaxed_in": "r²SCAN+U (U = 2.5 eV on Fe)", "starting_structure": "a calculated one from the Materials Project"}, "values": {"band_gap_eV": 3.97, "gap_type": "indirect", "valence_top_at": "Γ", "conduction_bottom_at": "zone-boundary point k = (0.5, 0, 0)", "least_direct_gap_eV": 4.03, "least_direct_gap_at": "Γ", "sizes_of_the_largest_moments_within_atomic_spheres_μB": {"Fe": 4.06}}, "ground_state": {"method": "r²SCAN+U", "program": "dft", "energy_above_hull_meV_per_atom": 0, "band_gap_eV": 2.82, "magnetic_order": "antiferromagnetic"}, "run_times": {"this_property": ["HSE06 single point with band energies (44 atoms, 20 k-points, bands at 8 k-points, spin-polarised): 4.6 min on 16 vCPUs (AMD EPYC)."]}}